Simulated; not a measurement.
{"formula": "ScMg2Rh2", "space_group": "Cmmm", "property": "orbital make-up of the electronic states", "method": {"name": "r²SCAN, with Löwdin's projections of the states", "program": "our DFT code", "known_error": "In our tests on 61 crystals, our DFT code and VASP agreed within 0.05 eV on a centre and 1 point on a share nine times in ten, but another choice of orbitals often changes a share by 10 to 60% of itself, and typically moves a centre by 0.1 eV, or by 0.3 for an early metal's d and 0.7 for a metal's p."}, "notes": ["Our DFT code projects the states on free atoms' orbitals, made orthogonal by Löwdin's method, and our own script averages over energy, so counts and shares are approximate.", "A shell's centre is the mean energy of the middle 80% of its filled states, over all its element's atoms, and its marks are the means around their 10% and 90% points. Its count includes its share of the bonds, so a formally empty shell has one too.", "Energies are from the Fermi level, and states are counted down to −12 eV, or −17 for Sc 3d. A shell may have gaps between its marks, so its centre is a mean and needn't be a level. Weight in a distant band can pull a mark far out, and the centre too.", "Densities of states are of both spins, and are converged to about 5%, except beside narrow peaks and in dips. Those at the Fermi level are averaged over about 0.1 eV, so beside a steep edge they take in its tail.", "The d shell of Sc is wide enough to take in part of the neighbours' states, so its weight in the filled states and at the Fermi level can be too high."], "caution": "Some of these results are doubtful; see the notes after them.", "structure": {"cell": {"a": 3.164, "b": 18.113, "c": 3.129}, "sites": [["Sc", "2a", 0, 0, 0], ["Mg", "4i", 0, 0.1718, 0], ["Rh", "4j", 0, 0.4113, 0.5]], "relaxed_in": "r²SCAN", "starting_structure": "a calculated one from the Alexandria database"}, "values": {"filled_shells": {"Sc 3d": {"electrons_per_atom": 1.8, "centre_eV": -2.43, "lower_mark_eV": -3.8, "upper_mark_eV": -0.6}, "Rh 4d": {"electrons_per_atom": 8.7, "centre_eV": -2.35, "lower_mark_eV": -3.6, "upper_mark_eV": -1.2}}, "states_at_the_fermi_level_per_eV_per_atom": 0.31, "mean_states_per_eV_per_atom_in_ranges_from_the_fermi_level": {"−1.5 to 0 eV": 0.72, "−0.3 to 0 eV": 0.34, "0 to 0.3 eV": 0.26, "0 to 1.5 eV": 0.4}, "shares_at_the_fermi_level_percent": {"Rh 4d": 22, "Sc 3d": 21, "the rest": 58}, "states_at_the_fermi_level_per_eV_per_atom_of_its_element": {"Sc 3d": 0.33, "Rh 4d": 0.17}}, "ground_state": {"method": "r²SCAN", "program": "our DFT code", "energy_above_hull_meV_per_atom": 72, "magnetic_order": "none"}, "notes_on_the_results": {"notes": ["Within 1.5 eV of the Fermi level the density of states, per eV and atom and averaged over about 0.1 eV, is highest (1.52) at −1.45 eV. Within 1.5 eV of the Fermi level it is lowest (0.25) at +0.20 eV.", "The rest of the states lies in shells that aren't named, such as most elements' outer s, or in no orbital, as between the atoms. At the Fermi level it is so large that the named shells are a poor description. Most metals' empty p shells aren't projected on, so their neighbours' counts and shares take in part of that weight."]}, "run_times": {"this_property": ["Our DFT code, r²SCAN single point with density of states (5 atoms, 11×11×11 k-mesh, 21×21×21 k-mesh for the density of states): 23 s on 16 vCPUs (AMD EPYC)."]}}